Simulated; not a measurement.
{"material": "amorphous Si₀.₇Nd₀.₃O₁.₈₅ on 4H-SiC", "family": "amorphous insulators on GaN and silicon carbide", "design": {"channel": "4H-SiC", "host": "Si", "guest": "Nd", "share": 0.3, "nitrogen": 0}, "what": "one periodic stack of amorphous Si₀.₇Nd₀.₃O₁.₈₅ and 4H-SiC(0001), with two interfaces", "formula": "Nd10C120H24O75Si144", "method": "Quenched from the melt with the learned potential PET-MAD, and partly relaxed in r²SCAN (our DFT code) with the channel's inner planes held. The barriers use this stack's line-up, HSE06 edges for the channel, and dielectric-dependent PBE0 edges for the vibrating glass. The channel is two mirrored halves, whose backs are capped with hydrogen and face each other across a gap.", "check_against_measurements": {"summary": "Barriers for holes were compared with 18 photoemission values from three groups, mostly of simple oxides on GaN. A change of insulator within one group's values was 0.63 eV off, against 1.03 eV for predicting no change, but among the metal oxides alone it was hardly better than predicting no change. Barriers for electrons failed the same check (1.6 eV off, no better than no change), and oxynitrides, the interface's own dipole and the other properties are unchecked.", "properties": {"barrier for holes": {"bar": "missed, with an error in a change of 0.63 eV, where 0.5 was allowed and predicting no change gives 1.03", "least_change_taken_as_resolved": "0.65 eV"}}, "failed": {"barrier for electrons": "an error in a change of 1.63 eV, against a bar of 0.50 and 1.60 for predicting no change"}}, "known_limit": "Against 12 measured cases on GaN and SiC, ten of this method's conduction edges were within about 0.8 eV, as often high as low. MgO's was about 3 eV too low, and that of an oxide of Al and Ti 1.5 eV too high. So a change in the barrier for electrons between insulators was no better than predicting none. Where our DFT code holds a lanthanide's 4f shell in the core, it uses pslibrary's PAW files with an added f projector. That projector was set by agreement with VASP, so a repeat in VASP isn't wholly independent.", "caveats": ["The learned potential treated Nd as La. DFT has Nd with its 4f shell in the core, so the edges leave out any 4f levels.", "By our own rule, a cell is partly crystallised if its cations' strongest Bragg peak is over half a perfect crystal's. Glassy ones have 0.15 to 0.4 of it, and some lie between.", "The hybrid's gaps of these glasses can miss those of real films by about 2 eV either way. Silica's is 9.9 eV against a measured 8.9 (Afanas'ev and Stesmans, 2000), and MgO's barriers on GaN are 2.3 eV for holes and 0.1 for electrons, against a measured 1.2 and 2.8 (Supardan and colleagues, 2019)."], "against_photoemission": "This very pair wasn't compared. In the check's SiO₂ on 4H-SiC, the insulator's conduction edge over the channel's valence edge is 0.13 eV above one group's measured value, and the barrier for holes is 0.88 eV above one group's measured value. This design may miss by another amount.", "quench_ps": 13.8, "partly_crystallised": false, "strongest_bragg_peak_of_the_cations": 0.233, "barriers_ev": {"electrons": 2.399, "holes": 2.258}, "r2scan_gap_at_one_k_point_ev": 2.605, "largest_force_left_ev_angstrom": 0.073, "structure_from_learned_potential": {"lattice_angstrom": [[9.228, 5.328, 0.0], [-9.228, 5.328, 0.0], [0.0, 0.0, 45.536]], "sites_fractional": [["Si", 0.0034, 0.5004, 0.6023], ["Si", 0.1639, 0.8323, 0.5996], ["Si", 0.9961, 0.9943, 0.5999], ["Si", 0.1652, 0.3382, 0.6017], ["Si", 0.3355, 0.6754, 0.6018], ["Si", 0.3248, 0.1657, 0.6026], ["Si", 0.5044, 0.5006, 0.6031], ["Si", 0.6621, 0.8297, 0.6041], ["Si", 0.4961, 0.9997, 0.602], ["Si", 0.6665, 0.3311, 0.601], ["Si", 0.8303, 0.6618, 0.6018], ["Si", 0.8353, 0.1619, 0.6028], ["C", 0.1667, 0.6664, 0.5873], ["C", 0.331, 0.0025, 0.5878], ["C", 0.1625, 0.1685, 0.588], ["C", 0.3371, 0.505, 0.5901], ["C", 0.5004, 0.8364, 0.5878], ["C", 0.4962, 0.3304, 0.5888], ["C", 0.6663, 0.6657, 0.5883], ["C", 0.8299, 0.9953, 0.5883], ["C", 0.667, 0.1639, 0.5896], ["C", 0.8351, 0.4981, 0.588], ["C", 0.9962, 0.8279, 0.5873], ["C", 0.9976, 0.3323, 0.588], ["Si", 0.1667, 0.6664, 0.5461], ["Si", 0.3333, 0.0009, 0.5463], ["Si", 0.166, 0.1674, 0.5464], ["Si", 0.3347, 0.5015, 0.5471], ["Si", 0.5002, 0.8338, 0.5466], ["Si", 0.4989, 0.3328, 0.5468], ["Si", 0.6664, 0.6666, 0.5469], ["Si", 0.8322, 0.9989, 0.5467], ["Si", 0.6668, 0.1659, 0.547], ["Si", 0.834, 0.4999, 0.5465], ["Si", 0.9987, 0.8317, 0.546], ["Si", 0.9991, 0.3328, 0.5465], ["C", 0.1667, 0.5, 0.5328], ["C", 0.3333, 0.8333, 0.5328], ["C", 0.1667, 1.0, 0.5328], ["C", 0.3333, 0.3333, 0.5328], ["C", 0.5, 0.6667, 0.5328], ["C", 0.5, 0.1667, 0.5328], ["C", 0.6667, 0.5, 0.5328], ["C", 0.8333, 0.8333, 0.5328], ["C", 0.6667, 1.0, 0.5328], ["C", 0.8333, 0.3333, 0.5328], ["C", 0.0, 0.6667, 0.5328], ["C", 0.0, 0.1667, 0.5328], ["Si", 0.1667, 0.5, 0.4912], ["Si", 0.3333, 0.8333, 0.4912], ["Si", 0.1667, 1.0, 0.4912], ["Si", 0.3333, 0.3333, 0.4912], ["Si", 0.5, 0.6667, 0.4912], ["Si", 0.5, 0.1667, 0.4912], ["Si", 0.6667, 0.5, 0.4912], ["Si", 0.8333, 0.8333, 0.4912], ["Si", 0.6667, 1.0, 0.4912], ["Si", 0.8333, 0.3333, 0.4912], ["Si", 0.0, 0.6667, 0.4912], ["Si", 0.0, 0.1667, 0.4912], ["C", 0.1667, 0.6667, 0.4774], ["C", 0.3333, 0.0, 0.4774], ["C", 0.1667, 0.1667, 0.4774], ["C", 0.3333, 0.5, 0.4774], ["C", 0.5, 0.8333, 0.4774], ["C", 0.5, 0.3333, 0.4774], ["C", 0.6667, 0.6667, 0.4774], ["C", 0.8333, 0.0, 0.4774], ["C", 0.6667, 0.1667, 0.4774], ["C", 0.8333, 0.5, 0.4774], ["C", 0.0, 0.8333, 0.4774], ["C", 0.0, 0.3333, 0.4774], ["Si", 0.1667, 0.6667, 0.4359], ["Si", 0.3333, 0.0, 0.4359], ["Si", 0.1667, 0.1667, 0.4359], ["Si", 0.3333, 0.5, 0.4359], ["Si", 0.5, 0.8333, 0.4359], ["Si", 0.5, 0.3333, 0.4359], ["Si", 0.6667, 0.6667, 0.4359], ["Si", 0.8333, 0.0, 0.4359], ["Si", 0.6667, 0.1667, 0.4359], ["Si", 0.8333, 0.5, 0.4359], ["Si", 0.0, 0.8333, 0.4359], ["Si", 0.0, 0.3333, 0.4359], ["C", 1.0, 0.5, 0.4222], ["C", 0.1667, 0.8333, 0.4222], ["C", 0.0, 0.0, 0.4222], ["C", 0.1667, 0.3333, 0.4222], ["C", 0.3333, 0.6667, 0.4222], ["C", 0.3333, 0.1667, 0.4222], ["C", 0.5, 0.5, 0.4222], ["C", 0.6667, 0.8333, 0.4222], ["C", 0.5, 1.0, 0.4222], ["C", 0.6667, 0.3333, 0.4222], ["C", 0.8333, 0.6667, 0.4222], ["C", 0.8333, 0.1667, 0.4222], ["Si", 1.0, 0.5, 0.3806], ["Si", 0.1667, 0.8333, 0.3806], ["Si", 0.0, 0.0, 0.3806], ["Si", 0.1667, 0.3333, 0.3806], ["Si", 0.3333, 0.6667, 0.3806], ["Si", 0.3333, 0.1667, 0.3806], ["Si", 0.5, 0.5, 0.3806], ["Si", 0.6667, 0.8333, 0.3806], ["Si", 0.5, 1.0, 0.3806], ["Si", 0.6667, 0.3333, 0.3806], ["Si", 0.8333, 0.6667, 0.3806], ["Si", 0.8333, 0.1667, 0.3806], ["C", 0.1667, 0.6667, 0.3668], ["C", 0.3333, 0.0, 0.3668], ["C", 0.1667, 0.1667, 0.3668], ["C", 0.3333, 0.5, 0.3668], ["C", 0.5, 0.8333, 0.3668], ["C", 0.5, 0.3333, 0.3668], ["C", 0.6667, 0.6667, 0.3668], ["C", 0.8333, 0.0, 0.3668], ["C", 0.6667, 0.1667, 0.3668], ["C", 0.8333, 0.5, 0.3668], ["C", 0.0, 0.8333, 0.3668], ["C", 0.0, 0.3333, 0.3668], ["H", 0.1667, 0.6667, 0.3433], ["H", 0.3333, 0.0, 0.3433], ["H", 0.1667, 0.1667, 0.3433], ["H", 0.3333, 0.5, 0.3433], ["H", 0.5, 0.8333, 0.3433], ["H", 0.5, 0.3333, 0.3433], ["H", 0.6667, 0.6667, 0.3433], ["H", 0.8333, 0.0, 0.3433], ["H", 0.6667, 0.1667, 0.3433], ["H", 0.8333, 0.5, 0.3433], ["H", 0.0, 0.8333, 0.3433], ["H", 0.0, 0.3333, 0.3433], ["Si", 0.0029, 0.5022, 0.0013], ["Si", 0.1711, 0.8324, 0.9988], ["Si", 0.0008, 0.9958, 0.0012], ["Si", 0.1675, 0.3348, 0.0017], ["Si", 0.3322, 0.6671, 0.9981], ["Si", 0.3324, 0.1715, 0.9992], ["Si", 0.5023, 0.5052, 0.002], ["Si", 0.6693, 0.834, 0.001], ["Si", 0.5042, 0.0082, 0.9996], ["Si", 0.6725, 0.34, 0.0013], ["Si", 0.8359, 0.6644, 0.0002], ["Si", 0.833, 0.1672, 0.0001], ["C", 0.1698, 0.6681, 0.0143], ["C", 0.336, 0.0054, 0.0123], ["C", 0.1666, 0.1666, 0.0139], ["C", 0.3339, 0.5022, 0.0142], ["C", 0.501, 0.837, 0.0122], ["C", 0.5008, 0.3349, 0.0132], ["C", 0.6709, 0.6689, 0.0144], ["C", 0.8355, 0.0017, 0.0137], ["C", 0.6693, 0.1706, 0.014], ["C", 0.8362, 0.5021, 0.0152], ["C", 0.0021, 0.8307, 0.0135], ["C", 0.9998, 0.3321, 0.0138], ["Si", 0.1674, 0.6672, 0.0552], ["Si", 0.3338, 0.001, 0.0548], ["Si", 0.1669, 0.1665, 0.0556], ["Si", 0.3331, 0.5008, 0.0555], ["Si", 0.4995, 0.8339, 0.0547], ["Si", 0.4997, 0.3331, 0.0553], ["Si", 0.6677, 0.6672, 0.0557], ["Si", 0.8338, 0.0005, 0.0555], ["Si", 0.6671, 0.1672, 0.0556], ["Si", 0.834, 0.5008, 0.056], ["Si", 0.0003, 0.8321, 0.0552], ["Si", 0.9998, 0.3329, 0.0555], ["C", 0.1667, 0.5, 0.069], ["C", 0.3333, 0.8333, 0.069], ["C", 0.1667, 1.0, 0.069], ["C", 0.3333, 0.3333, 0.069], ["C", 0.5, 0.6667, 0.069], ["C", 0.5, 0.1667, 0.069], ["C", 0.6667, 0.5, 0.069], ["C", 0.8333, 0.8333, 0.069], ["C", 0.6667, 1.0, 0.069], ["C", 0.8333, 0.3333, 0.069], ["C", 0.0, 0.6667, 0.069], ["C", 0.0, 0.1667, 0.069], ["Si", 0.1667, 0.5, 0.1106], ["Si", 0.3333, 0.8333, 0.1106], ["Si", 0.1667, 1.0, 0.1106], ["Si", 0.3333, 0.3333, 0.1106], ["Si", 0.5, 0.6667, 0.1106], ["Si", 0.5, 0.1667, 0.1106], ["Si", 0.6667, 0.5, 0.1106], ["Si", 0.8333, 0.8333, 0.1106], ["Si", 0.6667, 1.0, 0.1106], ["Si", 0.8333, 0.3333, 0.1106], ["Si", 0.0, 0.6667, 0.1106], ["Si", 0.0, 0.1667, 0.1106], ["C", 0.1667, 0.6667, 0.1244], ["C", 0.3333, 0.0, 0.1244], ["C", 0.1667, 0.1667, 0.1244], ["C", 0.3333, 0.5, 0.1244], ["C", 0.5, 0.8333, 0.1244], ["C", 0.5, 0.3333, 0.1244], ["C", 0.6667, 0.6667, 0.1244], ["C", 0.8333, 0.0, 0.1244], ["C", 0.6667, 0.1667, 0.1244], ["C", 0.8333, 0.5, 0.1244], ["C", 0.0, 0.8333, 0.1244], ["C", 0.0, 0.3333, 0.1244], ["Si", 0.1667, 0.6667, 0.1659], ["Si", 0.3333, 0.0, 0.1659], ["Si", 0.1667, 0.1667, 0.1659], ["Si", 0.3333, 0.5, 0.1659], ["Si", 0.5, 0.8333, 0.1659], ["Si", 0.5, 0.3333, 0.1659], ["Si", 0.6667, 0.6667, 0.1659], ["Si", 0.8333, 0.0, 0.1659], ["Si", 0.6667, 0.1667, 0.1659], ["Si", 0.8333, 0.5, 0.1659], ["Si", 0.0, 0.8333, 0.1659], ["Si", 0.0, 0.3333, 0.1659], ["C", 1.0, 0.5, 0.1796], ["C", 0.1667, 0.8333, 0.1796], ["C", 0.0, 0.0, 0.1796], ["C", 0.1667, 0.3333, 0.1796], ["C", 0.3333, 0.6667, 0.1796], ["C", 0.3333, 0.1667, 0.1796], ["C", 0.5, 0.5, 0.1796], ["C", 0.6667, 0.8333, 0.1796], ["C", 0.5, 1.0, 0.1796], ["C", 0.6667, 0.3333, 0.1796], ["C", 0.8333, 0.6667, 0.1796], ["C", 0.8333, 0.1667, 0.1796], ["Si", 1.0, 0.5, 0.2212], ["Si", 0.1667, 0.8333, 0.2212], ["Si", 0.0, 0.0, 0.2212], ["Si", 0.1667, 0.3333, 0.2212], ["Si", 0.3333, 0.6667, 0.2212], ["Si", 0.3333, 0.1667, 0.2212], ["Si", 0.5, 0.5, 0.2212], ["Si", 0.6667, 0.8333, 0.2212], ["Si", 0.5, 1.0, 0.2212], ["Si", 0.6667, 0.3333, 0.2212], ["Si", 0.8333, 0.6667, 0.2212], ["Si", 0.8333, 0.1667, 0.2212], ["C", 0.1667, 0.6667, 0.235], ["C", 0.3333, 0.0, 0.235], ["C", 0.1667, 0.1667, 0.235], ["C", 0.3333, 0.5, 0.235], ["C", 0.5, 0.8333, 0.235], ["C", 0.5, 0.3333, 0.235], ["C", 0.6667, 0.6667, 0.235], ["C", 0.8333, 0.0, 0.235], ["C", 0.6667, 0.1667, 0.235], ["C", 0.8333, 0.5, 0.235], ["C", 0.0, 0.8333, 0.235], ["C", 0.0, 0.3333, 0.235], ["H", 0.1667, 0.6667, 0.2585], ["H", 0.3333, 0.0, 0.2585], ["H", 0.1667, 0.1667, 0.2585], ["H", 0.3333, 0.5, 0.2585], ["H", 0.5, 0.8333, 0.2585], ["H", 0.5, 0.3333, 0.2585], ["H", 0.6667, 0.6667, 0.2585], ["H", 0.8333, 0.0, 0.2585], ["H", 0.6667, 0.1667, 0.2585], ["H", 0.8333, 0.5, 0.2585], ["H", 0.0, 0.8333, 0.2585], ["H", 0.0, 0.3333, 0.2585], ["O", 0.1753, 0.8349, 0.6356], ["Si", 0.2422, 0.3922, 0.8442], ["O", 0.633, 0.9608, 0.9222], ["O", 0.688, 0.3571, 0.9653], ["O", 0.405, 0.7989, 0.7844], ["O", 0.6444, 0.8178, 0.6389], ["Si", 0.6652, 0.5515, 0.7134], ["O", 0.3456, 0.5426, 0.7648], ["O", 0.254, 0.7176, 0.8955], ["O", 0.8915, 0.4866, 0.8122], ["Nd", 0.8752, 0.257, 0.8015], ["O", 0.8133, 0.6336, 0.6377], ["O", 0.6678, 0.3442, 0.6367], ["Si", 0.8185, 0.3466, 0.8968], ["O", 0.4606, 0.0623, 0.8768], ["O", 0.0029, 0.983, 0.9657], ["O", 0.2011, 0.65, 0.7437], ["O", 0.1069, 0.1492, 0.9219], ["O", 0.0752, 0.3268, 0.8321], ["Si", 0.1096, 0.4432, 0.66], ["Si", 0.9055, 0.1541, 0.6715], ["O", 0.6761, 0.46, 0.6856], ["Si", 0.1085, 0.9359, 0.8018], ["Si", 0.2069, 0.8994, 0.7065], ["Nd", 0.9763, 0.5992, 0.7597], ["O", 0.0296, 0.5064, 0.6383], ["O", 0.3791, 0.2269, 0.7733], ["Si", 0.7667, 0.4972, 0.9432], ["O", 0.9987, 0.4957, 0.9663], ["O", 0.1898, 0.8365, 0.964], ["O", 0.1695, 0.0352, 0.8294], ["O", 0.8533, 0.8872, 0.8598], ["O", 0.0049, 0.9773, 0.6352], ["Si", 0.2403, 0.2616, 0.9427], ["O", 0.7377, 0.5248, 0.7425], ["O", 0.2241, 0.2647, 0.8668], ["O", 0.1516, 0.98, 0.6832], ["O", 0.3252, 0.657, 0.9627], ["Nd", 0.9638, 0.127, 0.8688], ["O", 0.4995, 0.5056, 0.7208], ["O", 0.6362, 0.4837, 0.9218], ["O", 0.4946, 0.8352, 0.8639], ["O", 0.318, 0.1874, 0.9618], ["Si", 0.7697, 0.4645, 0.8357], ["Nd", 0.9217, 0.9282, 0.7177], ["O", 0.53, 0.4964, 0.6395], ["Si", 0.674, 0.4869, 0.6513], ["O", 0.0607, 0.1497, 0.6753], ["Si", 0.5156, 0.5236, 0.9315], ["Si", 0.7944, 0.8627, 0.7892], ["O", 0.2536, 0.7218, 0.8357], ["O", 0.7169, 0.0995, 0.8504], ["O", 0.8442, 0.0261, 0.795], ["O", 0.6797, 0.8315, 0.9656], ["Si", 0.6801, 0.842, 0.9305], ["O", 0.5078, 0.5165, 0.9666], ["Si", 0.3646, 0.6992, 0.7545], ["Nd", 0.1412, 0.5169, 0.929], ["O", 0.1703, 0.331, 0.965], ["Si", 0.2559, 0.1226, 0.7508], ["O", 0.1828, 0.8361, 0.7958], ["Nd", 0.5205, 0.7172, 0.6847], ["Nd", 0.3137, 0.9303, 0.9216], ["O", 0.3325, 0.7067, 0.6382], ["Si", 0.138, 0.0742, 0.6572], ["Si", 0.3274, 0.8391, 0.8095], ["O", 0.976, 0.3255, 0.6818], ["O", 0.0924, 0.9042, 0.9142], ["O", 0.7374, 0.7156, 0.6995], ["O", 0.9286, 0.8254, 0.807], ["O", 0.6146, 0.3793, 0.8198], ["O", 0.954, 0.3202, 0.8959], ["O", 0.681, 0.7402, 0.8134], ["O", 0.2906, 0.1579, 0.6388], ["O", 0.5246, 0.0409, 0.9627], ["Si", 0.545, 0.0054, 0.8553], ["O", 0.4828, 0.7785, 0.7295], ["O", 0.6888, 0.2192, 0.9169], ["Si", 0.8091, 0.7631, 0.8373], ["O", 0.7989, 0.0323, 0.6936], ["O", 0.9663, 0.3741, 0.7594], ["O", 0.8121, 0.1559, 0.9635], ["O", 0.4671, 0.9853, 0.6381], ["O", 0.1759, 0.1885, 0.7317], ["Si", 0.6731, 0.1049, 0.9419], ["O", 0.3043, 0.0237, 0.7307], ["O", 0.3518, 0.3978, 0.9219], ["O", 0.2972, 0.5383, 0.865], ["O", 0.8467, 0.1528, 0.6384], ["O", 0.5638, 0.6825, 0.918], ["O", 0.8284, 0.6429, 0.9636], ["O", 0.797, 0.6182, 0.8493], ["O", 0.4519, 0.9939, 0.8235], ["O", 0.2357, 0.532, 0.6834], ["O", 0.7737, 0.8003, 0.7575], ["Nd", 0.158, 0.3984, 0.7291], ["O", 0.0555, 0.7831, 0.721], ["Si", 0.3185, 0.8462, 0.6506], ["Si", 0.3271, 0.7026, 0.8653], ["Si", 0.0102, 0.9718, 0.9306], ["O", 0.1089, 0.0011, 0.7699], ["O", 0.8455, 0.9123, 0.9186], ["O", 0.8743, 0.4924, 0.9181], ["O", 0.1633, 0.3581, 0.6373], ["Nd", 0.5168, 0.4792, 0.7761], ["Nd", 0.395, 0.2117, 0.8421], ["O", 0.3041, 0.8503, 0.686], ["O", 0.3654, 0.411, 0.8216], ["O", 0.7649, 0.3751, 0.8657]]}, "structure_after_r2scan": {"lattice_angstrom": [[9.228, 5.328, 0.0], [-9.228, 5.328, 0.0], [0.0, 0.0, 45.536]], "sites_fractional": [["Si", 0.003, 0.4994, 0.6023], ["Si", 0.1634, 0.8314, 0.5997], ["Si", 0.9955, 0.9937, 0.6], ["Si", 0.1647, 0.3369, 0.6016], ["Si", 0.3348, 0.6742, 0.6022], ["Si", 0.3238, 0.1639, 0.6028], ["Si", 0.5044, 0.4997, 0.6035], ["Si", 0.6602, 0.8276, 0.6048], ["Si", 0.4948, 0.9981, 0.6023], ["Si", 0.6662, 0.3304, 0.6013], ["Si", 0.8301, 0.6611, 0.6018], ["Si", 0.8349, 0.161, 0.6031], ["C", 0.1661, 0.6655, 0.5874], ["C", 0.3304, 0.0017, 0.5878], ["C", 0.1622, 0.1676, 0.588], ["C", 0.3369, 0.5039, 0.5903], ["C", 0.4996, 0.8353, 0.5881], ["C", 0.4956, 0.3292, 0.5891], ["C", 0.6658, 0.6649, 0.5884], ["C", 0.8289, 0.9942, 0.5887], ["C", 0.6663, 0.163, 0.59], ["C", 0.8348, 0.4972, 0.588], ["C", 0.996, 0.8276, 0.5874], ["C", 0.997, 0.3311, 0.588], ["Si", 0.1666, 0.6662, 0.5463], ["Si", 0.3332, 0.0008, 0.5465], ["Si", 0.1659, 0.1672, 0.5466], ["Si", 0.335, 0.5015, 0.5473], ["Si", 0.5001, 0.8336, 0.5469], ["Si", 0.4987, 0.3324, 0.5471], ["Si", 0.6664, 0.6666, 0.5471], ["Si", 0.8318, 0.9985, 0.547], ["Si", 0.6667, 0.1655, 0.5472], ["Si", 0.8341, 0.4996, 0.5467], ["Si", 0.9986, 0.8315, 0.5462], ["Si", 0.9989, 0.3325, 0.5467], ["C", 0.1667, 0.5, 0.5328], ["C", 0.3333, 0.8333, 0.5328], ["C", 0.1667, 1.0, 0.5328], ["C", 0.3333, 0.3333, 0.5328], ["C", 0.5, 0.6667, 0.5328], ["C", 0.5, 0.1667, 0.5328], ["C", 0.6667, 0.5, 0.5328], ["C", 0.8333, 0.8333, 0.5328], ["C", 0.6667, 1.0, 0.5328], ["C", 0.8333, 0.3333, 0.5328], ["C", 0.0, 0.6667, 0.5328], ["C", 0.0, 0.1667, 0.5328], ["Si", 0.1667, 0.5, 0.4912], ["Si", 0.3333, 0.8333, 0.4912], ["Si", 0.1667, 1.0, 0.4912], ["Si", 0.3333, 0.3333, 0.4912], ["Si", 0.5, 0.6667, 0.4912], ["Si", 0.5, 0.1667, 0.4912], ["Si", 0.6667, 0.5, 0.4912], ["Si", 0.8333, 0.8333, 0.4912], ["Si", 0.6667, 1.0, 0.4912], ["Si", 0.8333, 0.3333, 0.4912], ["Si", 0.0, 0.6667, 0.4912], ["Si", 0.0, 0.1667, 0.4912], ["C", 0.1667, 0.6667, 0.4774], ["C", 0.3333, 0.0, 0.4774], ["C", 0.1667, 0.1667, 0.4774], ["C", 0.3333, 0.5, 0.4774], ["C", 0.5, 0.8333, 0.4774], ["C", 0.5, 0.3333, 0.4774], ["C", 0.6667, 0.6667, 0.4774], ["C", 0.8333, 0.0, 0.4774], ["C", 0.6667, 0.1667, 0.4774], ["C", 0.8333, 0.5, 0.4774], ["C", 0.0, 0.8333, 0.4774], ["C", 0.0, 0.3333, 0.4774], ["Si", 0.1667, 0.6667, 0.4359], ["Si", 0.3333, 0.0, 0.4359], ["Si", 0.1667, 0.1667, 0.4359], ["Si", 0.3333, 0.5, 0.4359], ["Si", 0.5, 0.8333, 0.4359], ["Si", 0.5, 0.3333, 0.4359], ["Si", 0.6667, 0.6667, 0.4359], ["Si", 0.8333, 0.0, 0.4359], ["Si", 0.6667, 0.1667, 0.4359], ["Si", 0.8333, 0.5, 0.4359], ["Si", 0.0, 0.8333, 0.4359], ["Si", 0.0, 0.3333, 0.4359], ["C", 1.0, 0.5, 0.4222], ["C", 0.1667, 0.8333, 0.4222], ["C", 0.0, 0.0, 0.4222], ["C", 0.1667, 0.3333, 0.4222], ["C", 0.3333, 0.6667, 0.4222], ["C", 0.3333, 0.1667, 0.4222], ["C", 0.5, 0.5, 0.4222], ["C", 0.6667, 0.8333, 0.4222], ["C", 0.5, 1.0, 0.4222], ["C", 0.6667, 0.3333, 0.4222], ["C", 0.8333, 0.6667, 0.4222], ["C", 0.8333, 0.1667, 0.4222], ["Si", 1.0, 0.5, 0.3806], ["Si", 0.1667, 0.8333, 0.3806], ["Si", 0.0, 0.0, 0.3806], ["Si", 0.1667, 0.3333, 0.3806], ["Si", 0.3333, 0.6667, 0.3806], ["Si", 0.3333, 0.1667, 0.3806], ["Si", 0.5, 0.5, 0.3806], ["Si", 0.6667, 0.8333, 0.3806], ["Si", 0.5, 1.0, 0.3806], ["Si", 0.6667, 0.3333, 0.3806], ["Si", 0.8333, 0.6667, 0.3806], ["Si", 0.8333, 0.1667, 0.3806], ["C", 0.1667, 0.6667, 0.3668], ["C", 0.3333, 0.0, 0.3668], ["C", 0.1667, 0.1667, 0.3668], ["C", 0.3333, 0.5, 0.3668], ["C", 0.5, 0.8333, 0.3668], ["C", 0.5, 0.3333, 0.3668], ["C", 0.6667, 0.6667, 0.3668], ["C", 0.8333, 0.0, 0.3668], ["C", 0.6667, 0.1667, 0.3668], ["C", 0.8333, 0.5, 0.3668], ["C", 0.0, 0.8333, 0.3668], ["C", 0.0, 0.3333, 0.3668], ["H", 0.1667, 0.6667, 0.3433], ["H", 0.3333, 0.0, 0.3433], ["H", 0.1667, 0.1667, 0.3433], ["H", 0.3333, 0.5, 0.3433], ["H", 0.5, 0.8333, 0.3433], ["H", 0.5, 0.3333, 0.3433], ["H", 0.6667, 0.6667, 0.3433], ["H", 0.8333, 0.0, 0.3433], ["H", 0.6667, 0.1667, 0.3433], ["H", 0.8333, 0.5, 0.3433], ["H", 0.0, 0.8333, 0.3433], ["H", 0.0, 0.3333, 0.3433], ["Si", 0.002, 0.5021, 0.0009], ["Si", 0.1721, 0.833, 0.9978], ["Si", 0.0007, 0.9959, 0.0007], ["Si", 0.1666, 0.3343, 0.0012], ["Si", 0.3309, 0.6653, 0.9974], ["Si", 0.332, 0.1715, 0.9988], ["Si", 0.5021, 0.5047, 0.0015], ["Si", 0.6693, 0.8335, 0.0004], ["Si", 0.503, 0.0073, 0.9987], ["Si", 0.672, 0.339, 0.0009], ["Si", 0.8354, 0.6635, 0.9998], ["Si", 0.8318, 0.1664, 0.9997], ["C", 0.1694, 0.6682, 0.0138], ["C", 0.3358, 0.0056, 0.0119], ["C", 0.1659, 0.1665, 0.0137], ["C", 0.3335, 0.5011, 0.0138], ["C", 0.5006, 0.8362, 0.0115], ["C", 0.5008, 0.3349, 0.013], ["C", 0.6703, 0.6686, 0.0141], ["C", 0.8353, 0.0013, 0.0134], ["C", 0.668, 0.1695, 0.0136], ["C", 0.8355, 0.5014, 0.0151], ["C", 0.0022, 0.8307, 0.013], ["C", 0.9993, 0.3318, 0.0135], ["Si", 0.1673, 0.6672, 0.0549], ["Si", 0.3338, 0.0011, 0.0545], ["Si", 0.1667, 0.1665, 0.0553], ["Si", 0.333, 0.5005, 0.0552], ["Si", 0.4993, 0.8337, 0.0543], ["Si", 0.4997, 0.333, 0.0551], ["Si", 0.6678, 0.6671, 0.0554], ["Si", 0.8337, 0.0004, 0.0552], ["Si", 0.6668, 0.167, 0.0552], ["Si", 0.8339, 0.5007, 0.0558], ["Si", 0.0003, 0.8318, 0.0548], ["Si", 0.9996, 0.3327, 0.0552], ["C", 0.1667, 0.5, 0.069], ["C", 0.3333, 0.8333, 0.069], ["C", 0.1667, 1.0, 0.069], ["C", 0.3333, 0.3333, 0.069], ["C", 0.5, 0.6667, 0.069], ["C", 0.5, 0.1667, 0.069], ["C", 0.6667, 0.5, 0.069], ["C", 0.8333, 0.8333, 0.069], ["C", 0.6667, 1.0, 0.069], ["C", 0.8333, 0.3333, 0.069], ["C", 0.0, 0.6667, 0.069], ["C", 0.0, 0.1667, 0.069], ["Si", 0.1667, 0.5, 0.1106], ["Si", 0.3333, 0.8333, 0.1106], ["Si", 0.1667, 1.0, 0.1106], ["Si", 0.3333, 0.3333, 0.1106], ["Si", 0.5, 0.6667, 0.1106], ["Si", 0.5, 0.1667, 0.1106], ["Si", 0.6667, 0.5, 0.1106], ["Si", 0.8333, 0.8333, 0.1106], ["Si", 0.6667, 1.0, 0.1106], ["Si", 0.8333, 0.3333, 0.1106], ["Si", 0.0, 0.6667, 0.1106], ["Si", 0.0, 0.1667, 0.1106], ["C", 0.1667, 0.6667, 0.1244], ["C", 0.3333, 0.0, 0.1244], ["C", 0.1667, 0.1667, 0.1244], ["C", 0.3333, 0.5, 0.1244], ["C", 0.5, 0.8333, 0.1244], ["C", 0.5, 0.3333, 0.1244], ["C", 0.6667, 0.6667, 0.1244], ["C", 0.8333, 0.0, 0.1244], ["C", 0.6667, 0.1667, 0.1244], ["C", 0.8333, 0.5, 0.1244], ["C", 0.0, 0.8333, 0.1244], ["C", 0.0, 0.3333, 0.1244], ["Si", 0.1667, 0.6667, 0.1659], ["Si", 0.3333, 0.0, 0.1659], ["Si", 0.1667, 0.1667, 0.1659], ["Si", 0.3333, 0.5, 0.1659], ["Si", 0.5, 0.8333, 0.1659], ["Si", 0.5, 0.3333, 0.1659], ["Si", 0.6667, 0.6667, 0.1659], ["Si", 0.8333, 0.0, 0.1659], ["Si", 0.6667, 0.1667, 0.1659], ["Si", 0.8333, 0.5, 0.1659], ["Si", 0.0, 0.8333, 0.1659], ["Si", 0.0, 0.3333, 0.1659], ["C", 1.0, 0.5, 0.1796], ["C", 0.1667, 0.8333, 0.1796], ["C", 0.0, 0.0, 0.1796], ["C", 0.1667, 0.3333, 0.1796], ["C", 0.3333, 0.6667, 0.1796], ["C", 0.3333, 0.1667, 0.1796], ["C", 0.5, 0.5, 0.1796], ["C", 0.6667, 0.8333, 0.1796], ["C", 0.5, 1.0, 0.1796], ["C", 0.6667, 0.3333, 0.1796], ["C", 0.8333, 0.6667, 0.1796], ["C", 0.8333, 0.1667, 0.1796], ["Si", 1.0, 0.5, 0.2212], ["Si", 0.1667, 0.8333, 0.2212], ["Si", 0.0, 0.0, 0.2212], ["Si", 0.1667, 0.3333, 0.2212], ["Si", 0.3333, 0.6667, 0.2212], ["Si", 0.3333, 0.1667, 0.2212], ["Si", 0.5, 0.5, 0.2212], ["Si", 0.6667, 0.8333, 0.2212], ["Si", 0.5, 1.0, 0.2212], ["Si", 0.6667, 0.3333, 0.2212], ["Si", 0.8333, 0.6667, 0.2212], ["Si", 0.8333, 0.1667, 0.2212], ["C", 0.1667, 0.6667, 0.235], ["C", 0.3333, 0.0, 0.235], ["C", 0.1667, 0.1667, 0.235], ["C", 0.3333, 0.5, 0.235], ["C", 0.5, 0.8333, 0.235], ["C", 0.5, 0.3333, 0.235], ["C", 0.6667, 0.6667, 0.235], ["C", 0.8333, 0.0, 0.235], ["C", 0.6667, 0.1667, 0.235], ["C", 0.8333, 0.5, 0.235], ["C", 0.0, 0.8333, 0.235], ["C", 0.0, 0.3333, 0.235], ["H", 0.1667, 0.6667, 0.2585], ["H", 0.3333, 0.0, 0.2585], ["H", 0.1667, 0.1667, 0.2585], ["H", 0.3333, 0.5, 0.2585], ["H", 0.5, 0.8333, 0.2585], ["H", 0.5, 0.3333, 0.2585], ["H", 0.6667, 0.6667, 0.2585], ["H", 0.8333, 0.0, 0.2585], ["H", 0.6667, 0.1667, 0.2585], ["H", 0.8333, 0.5, 0.2585], ["H", 0.0, 0.8333, 0.2585], ["H", 0.0, 0.3333, 0.2585], ["O", 0.1738, 0.8332, 0.6357], ["Si", 0.2464, 0.3916, 0.8432], ["O", 0.6347, 0.9599, 0.9217], ["O", 0.6881, 0.3543, 0.9649], ["O", 0.3845, 0.7874, 0.7825], ["O", 0.6374, 0.811, 0.6394], ["Si", 0.6668, 0.5522, 0.7137], ["O", 0.3372, 0.5341, 0.7621], ["O", 0.2477, 0.7101, 0.8955], ["O", 0.8875, 0.4892, 0.8112], ["Nd", 0.8733, 0.2562, 0.8039], ["O", 0.8144, 0.6333, 0.6377], ["O", 0.6685, 0.3443, 0.6369], ["Si", 0.8214, 0.3447, 0.8958], ["O", 0.4473, 0.0644, 0.8744], ["O", 0.0063, 0.9853, 0.9651], ["O", 0.1859, 0.6349, 0.742], ["O", 0.1088, 0.1512, 0.9209], ["O", 0.0748, 0.3199, 0.8331], ["Si", 0.1102, 0.4419, 0.6599], ["Si", 0.9072, 0.1541, 0.6719], ["O", 0.6842, 0.4628, 0.6861], ["Si", 0.0886, 0.9244, 0.8005], ["Si", 0.1972, 0.8943, 0.7072], ["Nd", 0.9676, 0.5888, 0.7608], ["O", 0.03, 0.5049, 0.6383], ["O", 0.3685, 0.2137, 0.7756], ["Si", 0.7691, 0.4949, 0.9429], ["O", 0.9953, 0.4955, 0.9659], ["O", 0.1953, 0.8397, 0.963], ["O", 0.1507, 0.0262, 0.8278], ["O", 0.85, 0.8933, 0.858], ["O", 0.0041, 0.9775, 0.6354], ["Si", 0.2414, 0.2638, 0.9422], ["O", 0.7352, 0.5303, 0.7439], ["O", 0.2358, 0.2638, 0.8651], ["O", 0.1408, 0.974, 0.6839], ["O", 0.3208, 0.6506, 0.9621], ["Nd", 0.9843, 0.1292, 0.8692], ["O", 0.4984, 0.4994, 0.7197], ["O", 0.6383, 0.4824, 0.9217], ["O", 0.4834, 0.838, 0.8628], ["O", 0.3176, 0.1894, 0.9615], ["Si", 0.7651, 0.4659, 0.835], ["Nd", 0.9134, 0.9212, 0.7181], ["O", 0.5312, 0.4957, 0.6401], ["Si", 0.6769, 0.4873, 0.6517], ["O", 0.0639, 0.1533, 0.6752], ["Si", 0.5181, 0.524, 0.9311], ["Si", 0.7794, 0.8654, 0.7884], ["O", 0.2404, 0.7108, 0.8349], ["O", 0.698, 0.1035, 0.8452], ["O", 0.8408, 0.0306, 0.7948], ["O", 0.6831, 0.8312, 0.965], ["Si", 0.6838, 0.8427, 0.93], ["O", 0.5081, 0.5161, 0.9661], ["Si", 0.3516, 0.6894, 0.7523], ["Nd", 0.1368, 0.5139, 0.9295], ["O", 0.1671, 0.3302, 0.9642], ["Si", 0.2464, 0.1187, 0.7516], ["O", 0.1593, 0.82, 0.7949], ["Nd", 0.506, 0.6937, 0.6838], ["Nd", 0.3132, 0.9266, 0.9197], ["O", 0.3308, 0.7048, 0.6389], ["Si", 0.1362, 0.0722, 0.6576], ["Si", 0.3069, 0.8255, 0.808], ["O", 0.9761, 0.3259, 0.6819], ["O", 0.0987, 0.9104, 0.9132], ["O", 0.7323, 0.7141, 0.6992], ["O", 0.91, 0.8176, 0.8051], ["O", 0.6107, 0.3765, 0.819], ["O", 0.9554, 0.3143, 0.8954], ["O", 0.6668, 0.7449, 0.813], ["O", 0.2885, 0.1543, 0.6391], ["O", 0.5219, 0.0399, 0.9614], ["Si", 0.5296, 0.0055, 0.8525], ["O", 0.4677, 0.7696, 0.727], ["O", 0.6888, 0.2166, 0.9155], ["Si", 0.7958, 0.764, 0.8362], ["O", 0.8052, 0.0359, 0.6949], ["O", 0.9542, 0.366, 0.7602], ["O", 0.8099, 0.1546, 0.9631], ["O", 0.4636, 0.9829, 0.6384], ["O", 0.1765, 0.1977, 0.7336], ["Si", 0.6724, 0.1043, 0.9411], ["O", 0.2952, 0.0223, 0.7309], ["O", 0.3525, 0.4005, 0.9215], ["O", 0.3007, 0.5381, 0.8638], ["O", 0.8477, 0.152, 0.6388], ["O", 0.5685, 0.6831, 0.9174], ["O", 0.8294, 0.6412, 0.9632], ["O", 0.7842, 0.6183, 0.8479], ["O", 0.4268, 0.9835, 0.8216], ["O", 0.2361, 0.5259, 0.6837], ["O", 0.7567, 0.8074, 0.7564], ["Nd", 0.1384, 0.3915, 0.729], ["O", 0.0463, 0.779, 0.7222], ["Si", 0.3158, 0.8445, 0.6512], ["Si", 0.3196, 0.6985, 0.8645], ["Si", 0.0139, 0.9734, 0.9302], ["O", 0.0946, 0.9934, 0.7687], ["O", 0.8496, 0.9131, 0.9179], ["O", 0.8767, 0.4889, 0.9177], ["O", 0.1639, 0.3578, 0.6372], ["Nd", 0.5029, 0.4677, 0.7739], ["Nd", 0.3844, 0.2012, 0.8355], ["O", 0.2952, 0.8477, 0.6864], ["O", 0.3621, 0.4099, 0.8189], ["O", 0.7755, 0.3824, 0.8648]]}, "definitions": "The barrier for holes is the channel's valence edge less the insulator's, and that for electrons is the insulator's conduction edge less the channel's. By our own rule, the glass's valence edge passes over one filled level for every 20 anions, which in oxides usually puts it 0.2 to 0.7 eV under the highest, and with nitrogen can put it further. Its conduction edge passes over up to as many empty levels that are spread over fewer than ten atoms.", "run_times": ["r²SCAN and HSE06 on the channel's crystal in our DFT code (8 atoms): 8 s on 16 vCPUs (Intel Xeon).", "melt, quench and vibrations of the glass with PET-MAD, 6 runs (114 atoms): 889 to 2,690 s each on 4 vCPUs (AMD EPYC, Intel Xeon).", "r²SCAN relaxation of the glass in our DFT code, 6 runs (114 atoms): 213 to 522 s each on 16 vCPUs (AMD EPYC, Intel Xeon).", "levels of the glass in our DFT code, once with HSE06 and twice with dielectric-dependent PBE0, 6 runs (114 atoms): 243 to 444 s each on 16 vCPUs (AMD EPYC, Intel Xeon).", "melt and quench of the insulator on the channel with PET-MAD, 10 runs (277 atoms): 1,425 to 2,249 s each on 16 vCPUs (AMD EPYC).", "r²SCAN relaxation of the stack in our DFT code, 10 runs (373 atoms): 254 to 602 s each on 16 vCPUs (Intel Xeon)."]}